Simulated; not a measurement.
{"formula": "SiP", "space_group": "R-3m", "property": "relaxed structure and formation energy", "method": {"name": "r²SCAN+rVV10", "program": "dft", "known_error": "On layered crystals in our tests, it missed measured formation enthalpies by 0.08 eV per atom and volumes by 1.9% on average. Its competing phases and elements may have used any of our builds. Put on one zero, their energies agreed within 0.13 meV per atom in nine of ten, but about one magnetic run in fifty ended in another state."}, "notes": ["A learned potential took the relaxation's first steps, and DFT finished it. No distortion of lower symmetry was looked for, except any that an order of spins or orbitals brings, so the crystal may be unstable against one.", "The hull is built from a list of measured and predicted phases of these elements, in the same method. Most of those were relaxed by a learned potential and then loosely by DFT, which in a few left the potential's cell as it was.", "The formation energy is relative to diamond Si and black P (measured enthalpies usually start from red P or else from white P, which lies higher)."], "caution": "Some of these results are doubtful; see the notes after them.", "values": {"formation_energy_eV_per_atom": -0.169, "energy_above_hull_meV_per_atom": 0, "cohesive_energy_eV_per_atom": 4.35, "band_gap_eV": 0.69, "gap_is_direct": false, "least_direct_gap_eV": 2.25, "density_g_per_cm3": 2.39, "volume_Å3_per_atom": 20.47, "magnetic_order": "none", "dimensions_of_bonding": 2, "is_polar": false, "nearest_neighbours_Å": {"Si–P": 2.26}, "neighbours": {"Si": "3 P at 2.26 Å and 1 Si at 2.33 Å [SiP₃, with angles of 102°]", "P": "3 Si at 2.26 Å"}, "lowest_mixture_of_other_formulas": [{"formula": "Si3P4", "space_group": "P-43m", "share_of_atoms": 0.875, "formation_energy_eV_per_atom": -0.148, "structure_is_from": "Alexandria"}, {"formula": "Si", "share_of_atoms": 0.125}], "energy_above_that_mixture_meV_per_atom": -40}, "measured": ["Measured on SiP (Cmc21): band gap 1.71 eV.", "Measured on SiP (Cmc21): density 2.4 g/cm³ (powder).", "Measured on SiP (Cmc21): formation enthalpy -62 kJ/mol, or -0.321 eV/atom (298 K, relative to white phosphorus).", "Measured on SiP (Cmc21): formation enthalpy -61.9 kJ/mol (298 K).", "Measured on SiP (Cmc21): formation enthalpy -15 kcal/mol.", "Measured on SiP (Cmc21): volume 20.64 Å³/atom (293 K, diffraction)."], "structure": {"cell": {"a": 3.527, "c": 22.805}, "sites": [["Si", "6c", 0, 0, 0.0512], ["P", "6c", 0, 0, 0.2388]], "relaxed_in": "r²SCAN+rVV10", "before_relaxation": {"source": "a calculated one from the Alexandria database", "space_group": "R-3m", "cell": {"a": 3.543, "c": 24.74}, "sites": [["Si", "6c", 0, 0, 0.0474], ["P", "6c", 0, 0, 0.2454]]}}, "notes_on_the_results": {"notes": ["With a gap as narrow as this crystal's, r²SCAN+rVV10 can put the wrong valley lowest, as it does in Ge.", "Through its 3 P, Si shares corners with 6 Si (Si–P–Si 102°).", "The strongest bonds, judged by their lengths, form layers, and the shortest contact between those is P–P at 3.87 Å.", "Another structure of this formula, a measured one (COD 7229436) in space group Cmc2_1, lies 3 meV per atom below the crystal, which counts as a tie, and its volume is about 2% larger.", "No moments survive from a start with parallel spins.", "The band gap is indirect, from the zone-boundary point k = (0, 0, 1.5) to a point near k = (0, 0.47, 0.85). The least direct gap lies at a point near k = (0, 0.24, 0.83). Here k is in the reciprocal axes of the conventional cell.", "At its size, the gap in r²SCAN+rVV10 is typically 20 to 40% too narrow, by our tests, and can be under half the real one."]}, "run_times": {"relaxation_and_ground_state": ["The learned potential PET-MAD, first guess at the structure, which DFT may not use (4 atoms): 16 s on 4 vCPUs (Intel Xeon).", "r²SCAN+rVV10 single point (4 atoms, 121 k-points, spin-polarised): 7 s on 4 vCPUs (AMD EPYC).", "r²SCAN+rVV10 relaxation, 2 runs (4 atoms): 8 s (121 k-points, 8 steps) and 8 s (578 k-points, 3 steps) on 4 vCPUs (AMD EPYC).", "r²SCAN+rVV10 single point with band energies, 3 runs (4 atoms, 338 k-points): from 6 s (bands at 31 k-points) to 8 s (bands at 157 k-points) on 4 vCPUs (AMD EPYC), summing to 20 s.", "Together these used 3.9 vCPU-minutes."]}}